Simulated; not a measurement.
{"what": "the N 1s, Al 2p and Ga 2p XPS lines at a defect", "defect": "interstitial H", "place": "2.5 Å into the Al₀.₂₅Ga₀.₇₅N from interface 1, the Ga face, (0001), of GaN under Al₀.₂₅Ga₀.₇₅N", "stack": "Al₀.₂₅Ga₀.₇₅N on GaN(0001)", "series": ["XPS lines: interstitial H in a stack of Al₀.₂₅Ga₀.₇₅N on GaN(0001), by its depth at interface 1, the Ga face, (0001), of GaN under Al₀.₂₅Ga₀.₇₅N"], "model": "The clean cell has 320 atoms and is 12.7 × 11.0 Å in the plane. It repeats 13 Å of GaN and 13 Å of Al₀.₂₅Ga₀.₇₅N, with no vacuum. The cell is a coherent (0001) superlattice of 13 Å of GaN and 13 Å of Al₀.₂₅Ga₀.₇₅N, with GaN's r²SCAN lattice constant in the plane (a = 3.184 Å). The Al₀.₂₅Ga₀.₇₅N is stretched by 0.7%. An alloy is ordered, so that each site's four neighbours have their sublattice's mean composition, and its band edges differ somewhat from a random one's. The stack has no carriers to screen its interfaces' polarisation charges, so each layer has a field, and there is no electron gas. It was built from the ideal lattices, and r²SCAN relaxed its atoms and its period.", "method": "XPS binding energies by ΔSCF in VASP 6.6.1, with plane waves to 420 eV and PAW potentials, in the screened hybrid HSE06, the meta-GGA r²SCAN and the GGA PBEsol, each self-consistent. A binding energy is the total energy with one core electron taken from one atom, less the ground state's, with the atoms held. The valence electrons relax about the hole. The hole is spherical and has no spin, and the other core electrons are frozen, so there are no multiplets, spin–orbit splittings, satellites or widths. The structures were relaxed beforehand in our DFT code's HSE06. The runs have the one k-point (¼, ¼, ¼). The electron leaves the cell, and the hole's periodic images are removed by this study's own solution of Komsa and Pasquarello's model, with the layers' calculated optical permittivities. That leaves a lone hole at its nearest interface, with the thick layer on each side going on for ever, and with any layer of under 8.5 Å between them as it is. No layer has free carriers. The defect has the lowest form that a search found near its site, from starts that were built by rule or proposed by learned potentials. It's named as it was built, and its bonds show what it became. Only a few of the added and near atoms have a hole. Most near ones were picked for a bond to an added atom or for the largest change of their potential in our DFT code, so they aren't typical. Each charge has the spin that a search for lower electronic states found in our DFT code, and keeps it with the hole. Of the charges that stayed at the defect, those given are up to three that HSE06 has lowest as the Fermi level crosses the gap of GaN, with the one at its top, and the neutral one of a bare O vacancy. None under −4 was tried, and those over +4 only for some impurities and added protons. The defect's own images are removed by that model too, with static permittivities, and its cell is lined up with the clean stack at the far atoms. The PAW files are Al_GW, Ga_d, H and N. VASP's warning from BRMIX comes once, as a charged cell's run starts from neutral atoms' densities, and is harmless there. Where mixing didn't settle, a run went on by direct minimisation, and any error from FEXCP is that first try's.", "known_errors": "Against measurements, this study's HSE06 values (r²SCAN's at metals) were off on average by 0.32 eV (28.4%) in 55 shifts of atoms at interfaces or defects (with the right sign in 50 of the 51 of 0.3 eV or more), 0.33 eV (12.1%) in 16 shifts between layers (with the right sign in 16 of the 16 of 0.3 eV or more) and 0.42 eV (42% of a typical shift of 1 eV) in 38 lines counted from another element's or from a metal's Fermi level. Our marks are 25% with nine right signs in ten for each of the first two groups, and 0.5 eV for the third. By those, the first misses. Without GeO₂'s values, whose miss led us to change Ge's PAW file, the first group was 0.29 eV (26.6%) off, and the first misses. 49 more measured values have no calculated one. A measured peak's assignment to a bonding is itself often inferred, and some were measured on another shell, as Ga's and Ge's 3d. Of the shifts in the first two groups, Ga's 6 were 0.39 eV (55%) off, too small. As a test of the frozen core, HSE06's shifts between gas molecules were set against all-electron ΔSCF in PySCF: N 1s was, on average over 5 shifts, 0.07 eV (2%) off; Al 2p was, on average over 2 shifts, 0.15 eV (12%) off; Ga 2p was, on average over 2 shifts, 0.08 eV (5%) too large. In r²SCAN, a cell of twice the area moved six shifts in three clean stacks by up to 0.04 eV (4% of a shift of 1 eV), and a 4 × 4 mesh of k-points by up to 0.01. A shift between two layers includes this model's interface dipole. Its error can only be judged from the band offsets, which have the functional's own error too. Over this study's defects the size checks average 0.02, 0.03 and 0.07 eV at charges 0, ±1 and ±2 (about 9, 3 and 6% of the initial-state changes), though far-reaching forms have none. At ±3 and ±4, where few have one, the correction for the defect's images averages 0.4 eV (25%). No higher charge has one, so those are the least sure. ", "conventions": "A shift is positive where the binding energy is higher, and counts from a layer's mean line in the clean stack: N 1s and Ga 2p from that of the GaN and Al 2p from that of the Al₀.₂₅Ga₀.₇₅N. A mean line is that of the layer's regular inner atoms, with their mean initial state and the mean screening of up to three of them. A shift's initial-state part is that of the core's Kohn–Sham level in the ground state, and its final-state part is the rest, which comes from how the hole is screened. Each binding energy is calculated as a difference from the same line in a gas, and put on an absolute scale by the measured N 1s at 405.56 eV in NH₃ (as given in Huang, J. Chem. Theory Comput., 20, 7990, 2024) and Al 2p at 79.33 eV in Al(C₅H₇O₂)₃ (as given in Schaaf, Lawrence Berkeley Laboratory preprint LBL-4176, 1975, on an old scale that is probably about 0.2 eV low). A shift uses no measured value. The valence edge of GaN is its bulk's, at the layer's middle in the clean stack, in each functional's own bands, and a crystal's includes spin–orbit coupling. Its distance from this cell's last filled level is our DFT code's, with r²SCAN's for PBEsol. A measurement from the Fermi level is higher by that level's height over the edge. An IAO charge is an atom's charge in our DFT code's intrinsic atomic orbitals, in HSE06, without the hole. Atoms keep their numbers in the clean stack. A depth counts from the plane that divides two layers, which an interface's own atoms can lie on either side of. Interface 1 is the Ga face, (0001), of GaN under Al₀.₂₅Ga₀.₇₅N. Interface 2 is the N face, (000-1), of GaN against Al₀.₂₅Ga₀.₇₅N. Added atoms follow the last. A change is an atom's binding energy with the defect, less its own in the clean stack. Places in Å count from the defect's centre, with z across the layers. A size check is what a cell of twice the area, relaxed again, would add to a line's initial-state part, going by the potential at that atom in our DFT code's HSE06. The values don't include it.", "mean_lines_of_the_clean_stack": [{"line": "Ga 2p", "layer": "GaN", "inner_atoms": 48, "of_which_a_hole_counts_in_the_mean": 1, "shift_eV": "the zero", "Ga 2p binding energy from the valence edge of GaN, less that of gaseous GaCl₃ from the vacuum, eV": {"HSE06": -11.14, "r²SCAN": -10.56, "PBEsol": -10.24}, "standard_deviation_of_their_initial_state_shifts_in_PBEsol_eV": 0.02, "slope_of_the_layer's_initial_state_shifts_along_z_in_PBEsol_eV_per_nm": 0.08, "part of the line that is screening by the other layers, in the continuum model, eV": 0.0}, {"line": "N 1s", "layer": "GaN", "inner_atoms": 48, "of_which_a_hole_counts_in_the_mean": 1, "shift_eV": "the zero", "N 1s binding energy from the valence edge of GaN, eV": {"HSE06": 395.25, "r²SCAN": 395.71, "PBEsol": 396.17}, "standard_deviation_of_their_initial_state_shifts_in_PBEsol_eV": 0.02, "slope_of_the_layer's_initial_state_shifts_along_z_in_PBEsol_eV_per_nm": 0.08, "part of the line that is screening by the other layers, in the continuum model, eV": 0.0}, {"line": "Al 2p", "layer": "Al₀.₂₅Ga₀.₇₅N", "inner_atoms": 12, "of_which_a_hole_counts_in_the_mean": 1, "shift_eV": "the zero", "Al 2p binding energy from the valence edge of GaN, eV": {"HSE06": 71.57, "r²SCAN": 72.12, "PBEsol": 72.41}, "standard_deviation_of_their_initial_state_shifts_in_PBEsol_eV": 0.02, "slope_of_the_layer's_initial_state_shifts_along_z_in_PBEsol_eV_per_nm": -0.09, "part of the line that is screening by the other layers, in the continuum model, eV": 0.0}, {"line": "Ga 2p", "layer": "Al₀.₂₅Ga₀.₇₅N", "inner_atoms": 36, "of_which_a_hole_counts_in_the_mean": 1, "shift_eV": {"HSE06": 0.1, "r²SCAN": 0.1, "PBEsol": 0.1}, "Ga 2p binding energy from the valence edge of GaN, less that of gaseous GaCl₃ from the vacuum, eV": {"HSE06": -11.04, "r²SCAN": -10.46, "PBEsol": -10.14}, "standard_deviation_of_their_initial_state_shifts_in_PBEsol_eV": 0.02, "slope_of_the_layer's_initial_state_shifts_along_z_in_PBEsol_eV_per_nm": -0.09, "part of the line that is screening by the other layers, in the continuum model, eV": 0.0}, {"line": "N 1s", "layer": "Al₀.₂₅Ga₀.₇₅N", "inner_atoms": 48, "of_which_a_hole_counts_in_the_mean": 1, "shift_eV": {"HSE06": -0.06, "r²SCAN": -0.05, "PBEsol": -0.06}, "N 1s binding energy from the valence edge of GaN, eV": {"HSE06": 395.19, "r²SCAN": 395.66, "PBEsol": 396.1}, "standard_deviation_of_their_initial_state_shifts_in_PBEsol_eV": 0.03, "slope_of_the_layer's_initial_state_shifts_along_z_in_PBEsol_eV_per_nm": -0.09, "part of the line that is screening by the other layers, in the continuum model, eV": 0.0}], "the_same_atoms_in_the_clean_stack": [{"atom": "N161", "place": "1.0 Å into the Al₀.₂₅Ga₀.₇₅N from interface 1", "bonds_angstrom": {"Ga189": 1.945, "Ga185": 1.945, "Ga181": 1.945, "Ga145": 1.948}, "iao_charge": -0.86, "N 1s shift, eV": {"HSE06": 0.02, "r²SCAN": 0.02, "PBEsol": 0.02}, "parts_of_PBEsol's_shift_eV": {"initial_state": 0.01, "final_state": 0.01}}, {"atom": "Al180", "place": "1.6 Å into the Al₀.₂₅Ga₀.₇₅N from interface 1", "bonds_angstrom": {"N196": 1.895, "N176": 1.901, "N172": 1.901, "N168": 1.901}, "iao_charge": 1.08, "Al 2p shift, eV": {"HSE06": 0.06, "r²SCAN": 0.06, "PBEsol": 0.05}, "parts_of_PBEsol's_shift_eV": {"initial_state": 0.06, "final_state": -0.01}}, {"atom": "Ga145", "place": "1.0 Å into the GaN from interface 1", "bonds_angstrom": {"N141": 1.944, "N137": 1.945, "N133": 1.945, "N161": 1.948}, "iao_charge": 0.85, "Ga 2p shift, eV": {"HSE06": 0.02, "r²SCAN": 0.02, "PBEsol": 0.02}, "parts_of_PBEsol's_shift_eV": {"initial_state": 0.02, "final_state": 0.0}}], "with_the_defect": [{"charge": "+1", "net_spin_moment_mu_B": 0, "Fermi levels at which our DFT code's HSE06 has it lowest of the charges that stayed at the defect, in eV over the valence edge of GaN where that layer comes nearest, in a gap of 3.21 eV": [0.0, 2.79], "place": "0.2 Å into the Al₀.₂₅Ga₀.₇₅N from interface 1", "new_bonds_angstrom": {"Ga145–H321": 1.93, "N161–H321": 1.0}, "broken_bonds_angstrom": {"Ga145–N161": 2.93}, "atoms_with_a_hole": [{"atom": "N161", "which": "bonded to the added H", "place": "1.2 Å into the Al₀.₂₅Ga₀.₇₅N from interface 1", "bonds_angstrom": {"H321": 1.003, "Ga189": 1.954, "Ga185": 1.954, "Ga181": 1.954}, "iao_charge": -0.79, "N 1s shift, eV": {"HSE06": 1.29, "r²SCAN": 1.28, "PBEsol": 1.11}, "parts_of_PBEsol's_shift_eV": {"initial_state": 0.72, "final_state": 0.39}, "change_eV": {"HSE06": 1.27, "r²SCAN": 1.26, "PBEsol": 1.09}, "parts_of_PBEsol's_change_eV": {"initial_state": 0.71, "final_state": 0.38}, "size_check_eV": 0.02}, {"atom": "Al180", "which": "3.9 Å from the defect's centre", "place": "1.6 Å into the Al₀.₂₅Ga₀.₇₅N from interface 1", "bonds_angstrom": {"N196": 1.891, "N172": 1.903, "N176": 1.907, "N168": 1.907}, "iao_charge": 1.08, "Al 2p shift, eV": {"HSE06": 0.34, "r²SCAN": 0.32, "PBEsol": 0.3}, "parts_of_PBEsol's_shift_eV": {"initial_state": 0.3, "final_state": 0.0}, "change_eV": {"HSE06": 0.27, "r²SCAN": 0.26, "PBEsol": 0.25}, "parts_of_PBEsol's_change_eV": {"initial_state": 0.24, "final_state": 0.01}, "size_check_eV": 0.03}, {"atom": "Ga145", "which": "bonded to the added H", "place": "1.7 Å into the GaN from interface 1", "bonds_angstrom": {"N141": 1.881, "N133": 1.881, "N137": 1.881, "H321": 1.929}, "iao_charge": 0.86, "Ga 2p shift, eV": {"HSE06": 1.2, "r²SCAN": 1.15, "PBEsol": 1.09}, "parts_of_PBEsol's_shift_eV": {"initial_state": 1.23, "final_state": -0.14}, "change_eV": {"HSE06": 1.18, "r²SCAN": 1.12, "PBEsol": 1.06}, "parts_of_PBEsol's_change_eV": {"initial_state": 1.21, "final_state": -0.15}, "size_check_eV": 0.03}], "near_atoms_angstrom": {"H321": [0.0, 0.0, 0.0], "N161": [0.0, 0.0, 1.0], "Ga145": [0.0, 0.0, -1.93], "Ga185": [0.0, -1.89, 1.47], "Ga189": [-1.64, 0.95, 1.46], "Ga181": [1.65, 0.95, 1.46], "N137": [0.0, -1.88, -1.88], "N141": [-1.63, 0.94, -1.88], "N133": [1.63, 0.94, -1.88], "N174": [-1.62, -2.73, 0.78], "N165": [1.62, -2.73, 0.78], "N170": [-3.18, -0.03, 0.78], "N169": [3.18, -0.03, 0.78], "N168": [-1.56, 2.77, 0.78], "N176": [1.56, 2.77, 0.78], "Ga158": [-1.6, -2.75, -1.18], "Ga149": [1.6, -2.75, -1.18], "Al180": [0.0, 3.68, 1.39]}, "PBEsol's initial-state changes of the near atoms' lines, with no hole, eV": {"N161 1s": 0.71, "Ga145 2p": 1.21, "Ga185 2p": 0.35, "Ga189 2p": 0.36, "Ga181 2p": 0.36, "N137 1s": 0.55, "N141 1s": 0.56, "N133 1s": 0.56, "N174 1s": 0.32, "N165 1s": 0.32, "N170 1s": 0.32, "N169 1s": 0.32, "N168 1s": 0.32, "N176 1s": 0.32, "Ga158 2p": 0.33, "Ga149 2p": 0.33}}, {"charge": "−1", "net_spin_moment_mu_B": 0, "Fermi levels at which our DFT code's HSE06 has it lowest of the charges that stayed at the defect, in eV over the valence edge of GaN where that layer comes nearest, in a gap of 3.21 eV": [2.8, 3.21], "place": "2.3 Å into the Al₀.₂₅Ga₀.₇₅N from interface 1", "new_bonds_angstrom": {"Al180–H321": 1.76, "Ga181–H321": 1.85, "Ga189–H321": 1.85}, "atoms_with_a_hole": [{"atom": "N161", "which": "2.4 Å from the defect's centre", "place": "0.9 Å into the Al₀.₂₅Ga₀.₇₅N from interface 1", "bonds_angstrom": {"Ga185": 1.91, "Ga145": 1.913, "Ga189": 1.969, "Ga181": 1.969}, "iao_charge": -0.87, "N 1s shift, eV": {"HSE06": -0.73, "r²SCAN": -0.71, "PBEsol": -0.67}, "parts_of_PBEsol's_shift_eV": {"initial_state": -0.66, "final_state": -0.01}, "change_eV": {"HSE06": -0.75, "r²SCAN": -0.73, "PBEsol": -0.69}, "parts_of_PBEsol's_change_eV": {"initial_state": -0.67, "final_state": -0.02}, "size_check_eV": 0.0}, {"atom": "Al180", "which": "bonded to the added H", "place": "1.6 Å into the Al₀.₂₅Ga₀.₇₅N from interface 1", "bonds_angstrom": {"H321": 1.758, "N196": 1.927, "N168": 1.929, "N176": 1.929, "N172": 2.003}, "iao_charge": 1.03, "Al 2p shift, eV": {"HSE06": -0.59, "r²SCAN": -0.57, "PBEsol": -0.57}, "parts_of_PBEsol's_shift_eV": {"initial_state": -0.47, "final_state": -0.1}, "change_eV": {"HSE06": -0.65, "r²SCAN": -0.63, "PBEsol": -0.62}, "parts_of_PBEsol's_change_eV": {"initial_state": -0.53, "final_state": -0.09}, "size_check_eV": 0.0}, {"atom": "Ga145", "which": "3.8 Å from the defect's centre", "place": "1.0 Å into the GaN from interface 1", "bonds_angstrom": {"N161": 1.913, "N137": 1.949, "N141": 1.951, "N133": 1.951}, "iao_charge": 0.85, "Ga 2p shift, eV": {"HSE06": -0.42, "r²SCAN": -0.4, "PBEsol": -0.38}, "parts_of_PBEsol's_shift_eV": {"initial_state": -0.37, "final_state": -0.01}, "change_eV": {"HSE06": -0.44, "r²SCAN": -0.43, "PBEsol": -0.4}, "parts_of_PBEsol's_change_eV": {"initial_state": -0.39, "final_state": -0.01}, "size_check_eV": 0.0}], "near_atoms_angstrom": {"H321": [0.0, 0.0, 0.0], "Al180": [0.0, 1.64, -0.62], "Ga189": [-1.49, -0.89, -0.63], "Ga181": [1.49, -0.89, -0.63], "N196": [0.0, 1.86, 1.29], "N205": [-1.6, -0.99, 1.35], "N197": [1.6, -0.99, 1.35], "N168": [-1.64, 0.94, -1.35], "N176": [1.65, 0.94, -1.35], "N161": [0.0, -1.95, -1.36], "Ga216": [-1.58, 0.89, 1.9], "Ga224": [1.58, 0.89, 1.9], "Al209": [0.0, -1.86, 1.9], "Ga152": [-1.6, 0.89, -3.26], "Ga188": [-3.2, 1.82, -0.67], "Ga160": [1.61, 0.89, -3.26], "Ga187": [3.21, 1.82, -0.67], "Ga145": [0.0, -1.89, -3.27]}, "PBEsol's initial-state changes of the near atoms' lines, with no hole, eV": {"Al180 2p": -0.53, "Ga189 2p": -0.65, "Ga181 2p": -0.65, "N196 1s": -0.46, "N205 1s": -0.49, "N197 1s": -0.49, "N168 1s": -0.71, "N176 1s": -0.71, "N161 1s": -0.67, "Ga216 2p": -0.32, "Ga224 2p": -0.32, "Al209 2p": -0.29, "Ga152 2p": -0.42, "Ga188 2p": -0.43, "Ga160 2p": -0.42, "Ga187 2p": -0.42}}], "agreement_of_the_functionals_on_the_changes": {"margin": 0.1, "all methods": {"on_each_atom's_sign": {"agree": 6, "disagree": 0}, "on_each_pair's_order": {"agree": 13, "disagree": 0, "too_close_to_tell": 2}}, "r²SCAN against HSE06": {"on_each_atom's_sign": {"agree": 6, "disagree": 0}, "on_each_pair's_order": {"agree": 13, "disagree": 0, "too_close_to_tell": 2}, "mean_difference": -0.005, "mean_absolute_difference_as_percent_of_the_mean_size": 2.9, "mean_absolute_difference_in_changes_between_atoms_as_percent_of_their_mean_size": 3.1}, "PBEsol against HSE06": {"on_each_atom's_sign": {"agree": 6, "disagree": 0}, "on_each_pair's_order": {"agree": 13, "disagree": 0, "too_close_to_tell": 2}, "mean_difference": -0.0317, "mean_absolute_difference_as_percent_of_the_mean_size": 9.9, "mean_absolute_difference_in_changes_between_atoms_as_percent_of_their_mean_size": 10.6}}, "median minutes for one hole on 32 CPUs, with each functional starting from the last one's orbitals": {"PBEsol": 12.1, "r²SCAN": 8.1, "HSE06": 107.5}, "run_times": ["single points of the ground state in VASP, in PBEsol, then r²SCAN, then HSE06, 3 runs (320 to 321 atoms): 7,954 to 9,115 s each on 32 vCPUs (AMD EPYC, Intel Xeon).", "single points with a core hole in VASP, in PBEsol, then r²SCAN, then HSE06, 14 runs (320 to 321 atoms): 5,582 to 21,401 s each on 32 vCPUs (AMD EPYC, Intel Xeon)."]}